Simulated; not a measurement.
{"formula": "Tl4As", "space_group": "P4/nbm", "property": "optical response and colour of a metal", "method": {"name": "r²SCAN+rVV10", "program": "dft", "known_error": "In our tests on 21 metals, its reflectance near 633 nm missed the measured one by 4 percentage points in the median, but by 19 to 28 in copper, TiN and AuAl₂, and in an earlier test by 38 in VN."}, "notes": ["The spectrum is that of independent particles, without local fields or spin–orbit coupling. The free electrons' damping isn't calculated, but taken as 0.1 eV. The transitions between bands are smeared by 0.1 eV, and their lifetimes, which would smooth peaks and dips, are left out.", "A reflectance is a flat surface's at normal incidence, and the colour is that of its mirror reflection in daylight. They and ε are means over polarisations. The film is free-standing and has that mean ε, and the sunlight is AM1.5G. The sphere is far smaller than the wavelength, and a value for a range is a mean over photon energy.", "The lowest plasmon is taken as the first energy at which ε₁ rises through zero with an ε₂ under 2, or under 5 if that zero is sharp. The strongest peak of energy loss can lie far higher. Over 8 eV ε₁ often grazes zero, so the plasmon can be many eV wide, and another zero could have counted. Its energy hasn't been tested against measurement."], "structure": {"origin_choice": 2, "cell": {"a": 6.733, "c": 6.529}, "sites": [["Tl", "8m", 0.0746, 0.9254, 0.2702], ["As", "2a", 0.25, 0.25, 0]], "relaxed_in": "r²SCAN+rVV10", "starting_structure": "a calculated one from the Alexandria database"}, "values": {"unscreened_plasma_energy_of_free_electrons_eV": 3.7, "least_unscreened_plasma_energy_over_polarisations_eV": 3.01, "polarisation_of_plasmon_and_onset": "across c", "lowest_plasmon_eV": 10.61, "interband_onset_eV": null, "reflectance_percent": {"450 nm": 63, "550 nm": 59, "633 nm": 61, "650 nm": 61}, "permittivity_at_633_nm": {"ε1": -3.7, "ε2": 26}, "interband_ε2": {"0.5 eV": 67, "0.75 eV": 46, "1 eV": 34, "1.25 eV": 33, "1.5 eV": 27, "2 eV": 25, "3 eV": 14, "5 eV": 5.5}, "plasmonic_quality_−ε1/ε2_at_633_nm": 0.14, "colour_CIELAB": {"L*": 82, "a*": 1, "b*": -3, "C*": 3}, "sunlight_absorbed_by_an_opaque_piece_percent": 38, "daylight_through_a_10_nm_film_percent": 18, "width_of_hyperbolic_range_eV": 0.0, "absorption_of_a_small_sphere_in_water_um2_per_um3": {"400 to 700 nm": 13, "700 to 1350 nm": 4.6}, "mean_interband_ε2_from_800_to_2500_nm": 40}, "ground_state": {"method": "r²SCAN+rVV10", "program": "dft", "energy_above_hull_meV_per_atom": 27, "magnetic_order": "none"}, "notes_on_the_results": {"notes": ["The free electrons' plasma energy is 3.70 eV (4.0 across c and 3.0 along c). The plasmon is given for light polarised across c, where the crystal conducts best. That polarisation's ε₁ first rises through zero at 1.01 eV, but with an ε₂ of 37 that is too damped to count as a plasmon. The lowest zero that is sharp, or has little loss, is the plasmon at 10.61 eV.", "For light polarised across c, the ε₂ of the transitions between bands is already over 1 at 0.3 eV, the lowest energy that is looked at, so no onset is given. A clear window, in which it stays under 1 just above the plasmon, is looked for only where the plasmon lies under 5 eV.", "The absorption of a small sphere of it in water has no strong, clear peak between 0.5 and 5 eV, but rises to 98 μm² per μm³ by 5 eV. The sphere's plasmon needs ε₁ near −3.5 and a small ε₂.", "From 1.08 eV to 1.94 eV, ε₁ is negative for one polarisation and positive for another, and that is the widest of several such stretches. But to count as hyperbolic it has to be larger in size than ε₂ in both, and no such range is 0.05 eV wide. Within that stretch it comes nearest at 1.18 eV, where ε is −7.1 + 40i across c and 6.2 + 37i along c.", "The remaining notes are on the crystal's structure and ground state.", "The crystal's relaxation began in space group P2/c with 10 atoms in the primitive cell, and ended within 0.03 Å of the higher symmetry of space group P4/nbm."]}, "run_times": {"this_property": ["r²SCAN+rVV10 single point with independent-particle optics (10 atoms, 200 k-points, 100-point k-mesh for the optics, 150 bands, k·p interpolation between the k-points): 57 s on 16 vCPUs (Intel Xeon)."]}}